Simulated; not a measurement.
{"series": "Responses to fields and strains: AlN with n B on cation sites, in a cell of 48 formula units, with the dopants filling adjacent basal planes in turn, stress-free", "what_changes": "the number n", "about": "These values are gathered from the members' own records, and the series may have further members that aren't given here. A pair of members is compared in the methods that have both. The methods disagree on it if two put it in opposite orders, each by more than any stated margin, and it's otherwise too close to tell if one is within that margin. Signs are counted likewise. A percentage is null where the mean size is within the margin. Agreement between methods doesn't show that they're right.", "quantities": [{"quantity": "the wurtzite phase's static permittivity along c", "methods_and_checks": ["DFT, for one domain at 0 K, from structures that the learned potential PET-MAD proposed. Each functional has its own relaxations. Against measurements, the static permittivity of stress-free cells in r²SCAN+rVV10 had errors of −35 to +15% (9 values) in AlN and its alloys."], "members": [{"member": "n = 0 (Al48N48)", "r²SCAN+rVV10": 9.15, "r²SCAN": 9.17, "PBEsol": 9.79, "LDA": 9.53, "HSE06": 9.15}, {"member": "n = 4 (Al44B4N48)", "r²SCAN+rVV10": 9.39, "r²SCAN": 9.42, "PBEsol": 10.02, "LDA": 9.75, "HSE06": 9.36}, {"member": "n = 8 (Al40B8N48)", "r²SCAN+rVV10": 9.44, "r²SCAN": 9.46, "PBEsol": 10.14, "LDA": 9.88, "HSE06": 9.4}, {"member": "n = 12 (Al36B12N48)", "r²SCAN+rVV10": 8.94, "r²SCAN": 8.96, "PBEsol": 9.56, "LDA": 9.32, "HSE06": 8.88}], "agreement": {"margin": 0.05, "all methods": {"on_each_member's_sign": {"agree": 4, "disagree": 0}, "on_each_pair's_order": {"agree": 5, "disagree": 0, "too_close_to_tell": 1}}, "r²SCAN against r²SCAN+rVV10": {"on_each_member's_sign": {"agree": 4, "disagree": 0}, "on_each_pair's_order": {"agree": 5, "disagree": 0, "too_close_to_tell": 1}, "mean_difference": 0.0225, "mean_absolute_difference_as_percent_of_the_mean_size": 0.2, "mean_absolute_difference_in_changes_between_members_as_percent_of_their_mean_size": 1.7}, "PBEsol against r²SCAN+rVV10": {"on_each_member's_sign": {"agree": 4, "disagree": 0}, "on_each_pair's_order": {"agree": 5, "disagree": 0, "too_close_to_tell": 1}, "mean_difference": 0.647, "mean_absolute_difference_as_percent_of_the_mean_size": 7.0, "mean_absolute_difference_in_changes_between_members_as_percent_of_their_mean_size": 14.4}, "LDA against r²SCAN+rVV10": {"on_each_member's_sign": {"agree": 4, "disagree": 0}, "on_each_pair's_order": {"agree": 5, "disagree": 0, "too_close_to_tell": 1}, "mean_difference": 0.39, "mean_absolute_difference_as_percent_of_the_mean_size": 4.2, "mean_absolute_difference_in_changes_between_members_as_percent_of_their_mean_size": 13.8}, "HSE06 against r²SCAN+rVV10": {"on_each_member's_sign": {"agree": 4, "disagree": 0}, "on_each_pair's_order": {"agree": 5, "disagree": 0, "too_close_to_tell": 1}, "mean_difference": -0.0325, "mean_absolute_difference_as_percent_of_the_mean_size": 0.4, "mean_absolute_difference_in_changes_between_members_as_percent_of_their_mean_size": 10.9}}}, {"quantity": "the wurtzite phase's e33, in C/m²", "methods_and_checks": ["DFT, for one domain at 0 K, from structures that the learned potential PET-MAD proposed. Each functional has its own relaxations. Against measurements, the constants e of stress-free cells in r²SCAN+rVV10 had errors of −13 to +24% (14 values) in AlN and its alloys."], "members": [{"member": "n = 0 (Al48N48)", "r²SCAN+rVV10": 1.51, "r²SCAN": 1.46, "PBEsol": 1.59, "LDA": 1.64, "HSE06": 1.53}, {"member": "n = 4 (Al44B4N48)", "r²SCAN+rVV10": 1.51, "r²SCAN": 1.46, "PBEsol": 1.6, "LDA": 1.66, "HSE06": 1.55}, {"member": "n = 8 (Al40B8N48)", "r²SCAN+rVV10": 1.59, "r²SCAN": 1.55, "PBEsol": 1.69, "LDA": 1.74, "HSE06": 1.63}, {"member": "n = 12 (Al36B12N48)", "r²SCAN+rVV10": 1.36, "r²SCAN": 1.33, "PBEsol": 1.44, "LDA": 1.49, "HSE06": 1.4}], "agreement": {"margin": 0.015, "all methods": {"on_each_member's_sign": {"agree": 4, "disagree": 0}, "on_each_pair's_order": {"agree": 5, "disagree": 0, "too_close_to_tell": 1}}, "r²SCAN against r²SCAN+rVV10": {"on_each_member's_sign": {"agree": 4, "disagree": 0}, "on_each_pair's_order": {"agree": 5, "disagree": 0, "too_close_to_tell": 1}, "mean_difference": -0.0425, "mean_absolute_difference_as_percent_of_the_mean_size": 2.8, "mean_absolute_difference_in_changes_between_members_as_percent_of_their_mean_size": 10.1}, "PBEsol against r²SCAN+rVV10": {"on_each_member's_sign": {"agree": 4, "disagree": 0}, "on_each_pair's_order": {"agree": 5, "disagree": 0, "too_close_to_tell": 1}, "mean_difference": 0.0875, "mean_absolute_difference_as_percent_of_the_mean_size": 5.9, "mean_absolute_difference_in_changes_between_members_as_percent_of_their_mean_size": 10.1}, "LDA against r²SCAN+rVV10": {"on_each_member's_sign": {"agree": 4, "disagree": 0}, "on_each_pair's_order": {"agree": 5, "disagree": 0, "too_close_to_tell": 1}, "mean_difference": 0.14, "mean_absolute_difference_as_percent_of_the_mean_size": 9.4, "mean_absolute_difference_in_changes_between_members_as_percent_of_their_mean_size": 11.6}, "HSE06 against r²SCAN+rVV10": {"on_each_member's_sign": {"agree": 4, "disagree": 0}, "on_each_pair's_order": {"agree": 5, "disagree": 0, "too_close_to_tell": 1}, "mean_difference": 0.035, "mean_absolute_difference_as_percent_of_the_mean_size": 2.3, "mean_absolute_difference_in_changes_between_members_as_percent_of_their_mean_size": 8.7}}}, {"quantity": "the wurtzite phase's d33 with its plane clamped, in pm/V", "methods_and_checks": ["DFT, for one domain at 0 K, from structures that the learned potential PET-MAD proposed. Each functional has its own relaxations. Against measurements, the constants d of stress-free cells in r²SCAN+rVV10 had errors of −22 to +28% (9 values) in AlN and its alloys."], "members": [{"member": "n = 0 (Al48N48)", "r²SCAN+rVV10": 3.92, "r²SCAN": 3.81, "PBEsol": 4.48, "LDA": 4.43, "HSE06": 4.02}, {"member": "n = 4 (Al44B4N48)", "r²SCAN+rVV10": 3.81, "r²SCAN": 3.7, "PBEsol": 4.35, "LDA": 4.31, "HSE06": 3.93}, {"member": "n = 8 (Al40B8N48)", "r²SCAN+rVV10": 3.99, "r²SCAN": 3.91, "PBEsol": 4.57, "LDA": 4.5, "HSE06": 4.13}, {"member": "n = 12 (Al36B12N48)", "r²SCAN+rVV10": 3.26, "r²SCAN": 3.21, "PBEsol": 3.72, "LDA": 3.66, "HSE06": 3.39}], "agreement": {"margin": 0.05, "all methods": {"on_each_member's_sign": {"agree": 4, "disagree": 0}, "on_each_pair's_order": {"agree": 6, "disagree": 0}}, "r²SCAN against r²SCAN+rVV10": {"on_each_member's_sign": {"agree": 4, "disagree": 0}, "on_each_pair's_order": {"agree": 6, "disagree": 0}, "mean_difference": -0.0875, "mean_absolute_difference_as_percent_of_the_mean_size": 2.3, "mean_absolute_difference_in_changes_between_members_as_percent_of_their_mean_size": 9.1}, "PBEsol against r²SCAN+rVV10": {"on_each_member's_sign": {"agree": 4, "disagree": 0}, "on_each_pair's_order": {"agree": 6, "disagree": 0}, "mean_difference": 0.535, "mean_absolute_difference_as_percent_of_the_mean_size": 14.3, "mean_absolute_difference_in_changes_between_members_as_percent_of_their_mean_size": 16.5}, "LDA against r²SCAN+rVV10": {"on_each_member's_sign": {"agree": 4, "disagree": 0}, "on_each_pair's_order": {"agree": 6, "disagree": 0}, "mean_difference": 0.48, "mean_absolute_difference_as_percent_of_the_mean_size": 12.8, "mean_absolute_difference_in_changes_between_members_as_percent_of_their_mean_size": 14.8}, "HSE06 against r²SCAN+rVV10": {"on_each_member's_sign": {"agree": 4, "disagree": 0}, "on_each_pair's_order": {"agree": 6, "disagree": 0}, "mean_difference": 0.122, "mean_absolute_difference_as_percent_of_the_mean_size": 3.3, "mean_absolute_difference_in_changes_between_members_as_percent_of_their_mean_size": 5.7}}}, {"quantity": "the wurtzite phase's thickness coupling kt², in %", "methods_and_checks": ["DFT, for one domain at 0 K, from structures that the learned potential PET-MAD proposed. Each functional has its own relaxations. Against measurements, the coupling of stress-free cells in r²SCAN+rVV10 had errors of −4 to +94% (7 values) in AlN and its alloys."], "members": [{"member": "n = 0 (Al48N48)", "r²SCAN+rVV10": 6.8, "r²SCAN": 6.4, "PBEsol": 7.6, "LDA": 7.9, "HSE06": 7.1}, {"member": "n = 4 (Al44B4N48)", "r²SCAN+rVV10": 6.5, "r²SCAN": 6.1, "PBEsol": 7.3, "LDA": 7.6, "HSE06": 6.8}, {"member": "n = 8 (Al40B8N48)", "r²SCAN+rVV10": 7.1, "r²SCAN": 6.8, "PBEsol": 7.9, "LDA": 8.2, "HSE06": 7.5}, {"member": "n = 12 (Al36B12N48)", "r²SCAN+rVV10": 5.3, "r²SCAN": 5.1, "PBEsol": 5.9, "LDA": 6.2, "HSE06": 5.7}], "agreement": {"margin": 0.15, "all methods": {"on_each_member's_sign": {"agree": 4, "disagree": 0}, "on_each_pair's_order": {"agree": 6, "disagree": 0}}, "r²SCAN against r²SCAN+rVV10": {"on_each_member's_sign": {"agree": 4, "disagree": 0}, "on_each_pair's_order": {"agree": 6, "disagree": 0}, "mean_difference": -0.325, "mean_absolute_difference_as_percent_of_the_mean_size": 5.1, "mean_absolute_difference_in_changes_between_members_as_percent_of_their_mean_size": 12.3}, "PBEsol against r²SCAN+rVV10": {"on_each_member's_sign": {"agree": 4, "disagree": 0}, "on_each_pair's_order": {"agree": 6, "disagree": 0}, "mean_difference": 0.75, "mean_absolute_difference_as_percent_of_the_mean_size": 11.7, "mean_absolute_difference_in_changes_between_members_as_percent_of_their_mean_size": 10.5}, "LDA against r²SCAN+rVV10": {"on_each_member's_sign": {"agree": 4, "disagree": 0}, "on_each_pair's_order": {"agree": 6, "disagree": 0}, "mean_difference": 1.05, "mean_absolute_difference_as_percent_of_the_mean_size": 16.3, "mean_absolute_difference_in_changes_between_members_as_percent_of_their_mean_size": 10.5}, "HSE06 against r²SCAN+rVV10": {"on_each_member's_sign": {"agree": 4, "disagree": 0}, "on_each_pair's_order": {"agree": 6, "disagree": 0}, "mean_difference": 0.35, "mean_absolute_difference_as_percent_of_the_mean_size": 5.4, "mean_absolute_difference_in_changes_between_members_as_percent_of_their_mean_size": 7.0}}}, {"quantity": "the wurtzite phase's C33, in GPa", "methods_and_checks": ["DFT, for one domain at 0 K, from structures that the learned potential PET-MAD proposed. Each functional has its own relaxations. Against measurements, the stiffness of stress-free cells in r²SCAN+rVV10 had errors of −16 to +14% (19 values) in AlN and its alloys."], "members": [{"member": "n = 0 (Al48N48)", "r²SCAN+rVV10": 384.0, "r²SCAN": 384.0, "PBEsol": 354.0, "LDA": 371.0, "HSE06": 381.0}, {"member": "n = 4 (Al44B4N48)", "r²SCAN+rVV10": 397.0, "r²SCAN": 396.0, "PBEsol": 367.0, "LDA": 385.0, "HSE06": 394.0}, {"member": "n = 8 (Al40B8N48)", "r²SCAN+rVV10": 399.0, "r²SCAN": 398.0, "PBEsol": 369.0, "LDA": 387.0, "HSE06": 396.0}, {"member": "n = 12 (Al36B12N48)", "r²SCAN+rVV10": 418.0, "r²SCAN": 416.0, "PBEsol": 388.0, "LDA": 406.0, "HSE06": 414.0}], "agreement": {"margin": 1.5, "all methods": {"on_each_member's_sign": {"agree": 4, "disagree": 0}, "on_each_pair's_order": {"agree": 6, "disagree": 0}}, "r²SCAN against r²SCAN+rVV10": {"on_each_member's_sign": {"agree": 4, "disagree": 0}, "on_each_pair's_order": {"agree": 6, "disagree": 0}, "mean_difference": -1.0, "mean_absolute_difference_as_percent_of_the_mean_size": 0.3, "mean_absolute_difference_in_changes_between_members_as_percent_of_their_mean_size": 5.8}, "PBEsol against r²SCAN+rVV10": {"on_each_member's_sign": {"agree": 4, "disagree": 0}, "on_each_pair's_order": {"agree": 6, "disagree": 0}, "mean_difference": -30.0, "mean_absolute_difference_as_percent_of_the_mean_size": 7.5, "mean_absolute_difference_in_changes_between_members_as_percent_of_their_mean_size": 0.0}, "LDA against r²SCAN+rVV10": {"on_each_member's_sign": {"agree": 4, "disagree": 0}, "on_each_pair's_order": {"agree": 6, "disagree": 0}, "mean_difference": -12.2, "mean_absolute_difference_as_percent_of_the_mean_size": 3.1, "mean_absolute_difference_in_changes_between_members_as_percent_of_their_mean_size": 2.9}, "HSE06 against r²SCAN+rVV10": {"on_each_member's_sign": {"agree": 4, "disagree": 0}, "on_each_pair's_order": {"agree": 6, "disagree": 0}, "mean_difference": -3.25, "mean_absolute_difference_as_percent_of_the_mean_size": 0.8, "mean_absolute_difference_in_changes_between_members_as_percent_of_their_mean_size": 2.9}}}]}